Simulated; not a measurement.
{"formula": "NbRu2Zn", "space_group": "P4/mmm", "property": "relaxed structure and formation energy", "method": {"name": "r²SCAN", "program": "dft", "known_error": "On alloys and other crystals with few anions or none in our tests, it missed measured formation enthalpies by 0.05 eV per atom and volumes by 1.5% on average. Its competing phases and elements may have used any of our builds. Put on one zero, their energies agreed within 0.13 meV per atom in nine of ten, but about one magnetic run in fifty ended in another state."}, "notes": ["A learned potential took the relaxation's first steps, and DFT finished it. No distortion of lower symmetry was looked for, except any that an order of spins or orbitals brings, so the crystal may be unstable against one.", "The hull is built from a list of measured and predicted phases of these elements, in the same method. Most of those were relaxed by a learned potential and then loosely by DFT, which in a few left the potential's cell as it was.", "In our tests the cohesive energies of 22 transition metals missed by 0.4 eV per atom on average, and a compound carries its elements' errors in proportion.", "The states at the Fermi level are averaged over about 0.1 eV.", "The formation energy is relative to bcc Nb, hcp Ru and hcp Zn."], "values": {"formation_energy_eV_per_atom": -0.279, "energy_above_hull_meV_per_atom": 48, "cohesive_energy_eV_per_atom": 5.4, "band_gap_eV": 0.0, "states_at_fermi_level_per_eV_per_atom": 0.53, "unenhanced_sommerfeld_coefficient_mJ_per_K2_per_mol_of_atoms": 1.24, "density_g_per_cm3": 10.36, "volume_Å3_per_atom": 14.44, "magnetic_order": "none", "dimensions_of_bonding": 3, "is_polar": false, "nearest_neighbours_Å": {"Nb–Ru": 2.66, "Ru–Zn": 2.66}, "neighbours": {"Nb": "8 Ru at 2.66 Å, 4 Zn at 3.00 Å and 2 Nb at 3.21 Å", "Ru": "4 Nb at 2.66 Å, 4 Zn at 2.66 Å and 6 Ru (4 at 3.00 and 2 at 3.21 Å)", "Zn": "8 Ru at 2.66 Å and 4 Nb at 3.00 Å"}, "shortest_distances_of_other_pairs_Å": {"Zn–Zn": 3.21}, "lowest_mixture_of_other_formulas": [{"formula": "Nb2Ru3Zn", "space_group": "Cmmm", "share_of_atoms": 0.75, "formation_energy_eV_per_atom": -0.348, "structure_is_from": "Alexandria"}, {"formula": "RuZn3", "space_group": "I4/mmm", "share_of_atoms": 0.167, "formation_energy_eV_per_atom": -0.175, "structure_is_from": "the Materials Project"}, {"formula": "Ru", "share_of_atoms": 0.083}], "energy_above_that_mixture_meV_per_atom": 12}, "structure": {"cell": {"a": 4.246, "c": 3.205}, "sites": [["Nb", "1a", 0, 0, 0], ["Ru", "2e", 0, 0.5, 0.5], ["Zn", "1c", 0.5, 0.5, 0]], "relaxed_in": "r²SCAN", "before_relaxation": {"source": "a calculated one from the Open Quantum Materials Database", "space_group": "P4/mmm", "cell": {"a": 4.275, "c": 3.241}, "sites": [["Nb", "1a", 0, 0, 0], ["Ru", "2e", 0, 0.5, 0.5], ["Zn", "1c", 0.5, 0.5, 0]]}}, "notes_on_the_results": {"notes": ["The crystal lies 48 meV per atom above another structure of this formula, one from the Materials Project in space group Fm-3m. That structure has a formation energy of −0.327 eV per atom and 14.5 Å³ per atom, and is listed with 4 atoms in its primitive cell. On its own mesh of k-points, that structure's gap is zero in r²SCAN.", "No lower state came from starting with parallel or opposed spins."]}, "run_times": {"relaxation_and_ground_state": ["The learned potential PET-MAD, first guess at the structure, which DFT may not use (4 atoms): 14 s on 4 vCPUs (AMD EPYC).", "r²SCAN single point, 11 runs: from 4 s (4 atoms, 588 k-points, spin-polarised, light settings) to 35 s (8 atoms, 288 k-points, spin-polarised, light settings) on 4 vCPUs, summing to 2.0 min.", "r²SCAN relaxation (4 atoms, 576 k-points, 5 steps): 14 s on 4 vCPUs (Intel Xeon).", "r²SCAN relaxation (4 atoms, 3,630 k-points, 5 steps): 7 s on 16 vCPUs (AMD EPYC).", "r²SCAN single point with band energies (4 atoms, 768 k-points, bands at 333 k-points): 5 s on 4 vCPUs (AMD EPYC).", "Together these used 12 vCPU-minutes."]}}